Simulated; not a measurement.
{"formula": "CaCu5Ga2", "space_group": "Immm", "property": "electric field gradients and quadrupole couplings", "method": {"name": "r²SCAN", "program": "dft", "known_error": "In our tests on 74 crystals, 83 quadrupole couplings of various elements lay typically 10% from the measured ones, and within 25% four times in five, though small ones can be far off."}, "notes": ["The gradients are for atoms at rest. Vzz is the tensor's principal value of largest size. A coupling is the size of eQVzz/h, for the isotope's tabulated quadrupole moment Q (Stone, IAEA, INDC(NDS)-0833, 2021). A site's number counts its element's sites in the structure's order."], "caution": "Some of these results are doubtful; see the notes after them.", "values": {"sites": {"Ca": {"Vzz_1e21_V_per_m2": -1.83, "asymmetry": 0.28, "isotope": "43Ca", "quadrupole_coupling_size_MHz": 1.8, "highest_NQR_line_MHz": 0.383}, "Cu1": {"Vzz_1e21_V_per_m2": 2.04, "asymmetry": 0.54, "Vzz_axis": "along b", "isotope": "63Cu", "quadrupole_coupling_size_MHz": 10.9, "highest_NQR_line_MHz": 5.69}, "Cu2": {"Vzz_1e21_V_per_m2": -2.45, "asymmetry": 0.41, "Vzz_axis": "along b (towards a neighbouring Cu)", "isotope": "63Cu", "quadrupole_coupling_size_MHz": 13.0, "highest_NQR_line_MHz": 6.7}, "Ga": {"Vzz_1e21_V_per_m2": -5.64, "asymmetry": 0.8, "isotope": "69Ga", "quadrupole_coupling_size_MHz": 23.3, "highest_NQR_line_MHz": 12.8}}}, "structure": {"cell": {"a": 3.763, "b": 6.78, "c": 9.654}, "sites": [["Ca", "2a", 0, 0, 0], ["Cu", "2d", 0.5, 0, 0.5], ["Cu", "8l", 0, 0.1816, 0.3672], ["Ga", "4j", 0.5, 0, 0.2478]], "relaxed_in": "r²SCAN", "starting_structure": "a calculated one from the Alexandria database"}, "ground_state": {"method": "r²SCAN", "program": "dft", "energy_above_hull_meV_per_atom": 96, "magnetic_order": "none"}, "notes_on_the_results": {"notes": ["By Löwdin's projections, Cu1's d orbitals hold 9.76 electrons, and dxy + dx²−y² − (dxz + dyz)/2 − dz² is −0.05, with z along the axis of Vzz; Cu2's d orbitals hold 9.74 electrons, and dxy + dx²−y² − (dxz + dyz)/2 − dz² is +0.03, with z along the axis of Vzz. These counts move charge from anions to cations, so they compare only between sites with like neighbours, and to about 0.03 electron. A positive imbalance makes Vzz more positive, but uneven p orbitals, which aren't counted, often outweigh it.", "At Ca and Ga, a coarser mesh of k-points may change the gradient by up to a quarter, or by 0.04 × 10²¹ V/m² where it is small.", "Where the asymmetry is near 1, Vzz's sign and axis say little."]}, "run_times": {"this_property": ["r²SCAN single point with electric field gradients, 2 runs (8 atoms): 18 s (1,728 k-points) and 32 s (3,600 k-points) on 16 vCPUs (AMD EPYC).", "r²SCAN single point (8 atoms, 675 k-points): 80 s on 4 vCPUs (Intel Xeon).", "Together these used 19 vCPU-minutes."]}}